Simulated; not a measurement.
{"formula": "Pr2Ru2O7", "space_group": "Fd-3m", "property": "relaxed structure and formation energy", "method": {"name": "r²SCAN", "program": "our DFT code", "known_error": "On compounds of trivalent lanthanides with 4f in the core in our tests, it missed measured volumes by 1.5% and five formation enthalpies by 0.1 eV per atom on average. Its competing phases and elements may have used any of our builds. Put on one zero, their energies agreed within 0.13 meV per atom in nine of ten, but about one magnetic run in fifty ended in another state."}, "notes": ["A learned potential took the relaxation's first steps, and DFT finished it. No distortion of lower symmetry was looked for, except any that an order of spins or orbitals brings, so the crystal may be unstable against one.", "The hull is built from a list of measured and predicted phases of these elements, in the same method. Most of those were relaxed by a learned potential and then loosely by DFT, which in a few left the potential's cell as it was.", "A label such as O1 counts that element's sites, in the structure's order.", "The formation energy is relative to double hcp Pr, hcp Ru and O₂ molecules.", "Our list of phases has no other structure of this formula, so none was compared.", "Pr is calculated as trivalent, with its 4f electrons held in the core, so their moment and levels are left out. Its PAW file is pslibrary's, regenerated with an added f projector that was set by agreement with VASP.", "Holding 4f in the core leaves false steps in formation energy from one lanthanide to the next. In our tests against measurement, and relative to La₂O₃, the sesquioxides in plain r²SCAN are bound too weakly by 0.4 eV for each Pr, 0.25 for Nd and 0.1 for Sm, and too strongly by up to 0.1 for Tb to Er and 0.2 for Tm. Gd's and Lu's, with 4f in the valence, are 0.15 and 0.2 too weak on that scale. The steps are smaller in alloys. The energy above the hull mostly cancels these steps. A frozen 4f shell overstates the lanthanides' contraction. In our r²SCAN tests against measured cells, insulators' volumes were typically 2% too large with Pr or Nd and 1 to 2% too small with Dy to Tm, against 0.5% too large with Y, La or Lu. Pr's filled 4f level can really lie above the anions' bands, and narrow the gap greatly. Pr₂O₃'s measured optical gap is 3.9 eV (quoted by Boust et al., arXiv:2110.00400), while in our test HSE06 gave 5.3 with Pr's 4f shell frozen.", "Its gap is called direct or indirect in the zone of the magnetic cell, which is twice as large as the crystal's primitive cell and folds its bands.", "The calculation leaves out spin–orbit coupling, which is strong on Ru, and can change or remove the moments, and with them the order and any gap.", "r²SCAN can choose the wrong magnetic order, or give one to a crystal that really has none."], "caution": "Some of these results are doubtful; see the notes after them.", "values": {"formation_energy_eV_per_atom": -2.308, "energy_above_hull_meV_per_atom": 12, "band_gap_eV": 0.13, "gap_is_direct": false, "least_direct_gap_eV": 0.22, "density_g_per_cm3": 6.96, "volume_Å3_per_atom": 12.93, "magnetic_order_without_4f_moments": "antiferromagnetic", "kind_of_order_is_decided_in_this_method": false, "net_moment_without_4f_moments_μB_per_formula_unit": 0.0, "dimensions_of_bonding": 3, "is_polar": false, "nearest_neighbours_Å": {"Ru–O": 2.02, "Pr–O": 2.26}, "neighbours": {"Pr": "8 O (2 at 2.26 and 6 at 2.56 Å, the nearest two 180° apart)", "Ru": "6 O at 2.02 Å [RuO₆ octahedron, angles 84 to 96°]", "O1": "4 Pr at 2.26 Å", "O2": "2 Ru at 2.02 Å (132° apart) and 2 Pr at 2.56 Å"}, "shortest_distances_of_other_pairs_Å": {"Pr–Pr": 3.69, "Pr–Ru": 3.69, "Ru–Ru": 3.69}, "lowest_mixture_of_other_formulas": [{"formula": "Pr5Ru2O12", "space_group": "C2/m", "share_of_atoms": 0.691, "formation_energy_eV_per_atom": -2.84, "structure_is_from": "the Materials Project"}, {"formula": "RuO2", "space_group": "P4_2/mnm", "share_of_atoms": 0.3, "formation_energy_eV_per_atom": -1.193, "structure_is_from": "the Materials Project"}, {"formula": "Ru", "share_of_atoms": 0.009}], "energy_above_that_mixture_meV_per_atom": 12}, "structure": {"origin_choice": 2, "cell": {"a": 10.439}, "sites": [["Pr", "16c", 0, 0, 0], ["Ru", "16d", 0.5, 0.5, 0.5], ["O", "8a", 0.125, 0.125, 0.125], ["O", "48f", 0.4207, 0.125, 0.125]], "relaxed_in": "r²SCAN", "before_relaxation": {"source": "a calculated one from the Materials Project", "space_group": "Fd-3m", "origin_choice": 2, "cell": {"a": 10.522}, "sites": [["Pr", "16c", 0, 0, 0], ["Ru", "16d", 0.5, 0.5, 0.5], ["O", "8a", 0.125, 0.125, 0.125], ["O", "48f", 0.4209, 0.125, 0.125]]}}, "measured": ["The measured band gap is 0.25 eV, at an unstated temperature, from the optical conductivity, taken here to be of the form with space group Fd-3m (quoted by Huebsch et al., arXiv:2202.00277, 2022). The calculation holds the 4f electrons of Pr in the core, and so leaves out their levels, which may set a measured gap.", "The measured magnetic order of its Ru atoms is antiferromagnetic, with k = (0, 0, 0), at 1.5 K, by neutron diffraction, on a powder (van Duijn et al., arXiv:1407.0661, 2014).", "The measured ordered moment of its Ru atoms is 1.48 μB, at 1.5 K, by neutron diffraction, on a powder (van Duijn et al., arXiv:1407.0661, 2014).", "The measured Néel temperature of its Ru atoms is 165 K, from heat capacity and magnetisation (quoted by van Duijn et al., arXiv:1407.0661, 2014).", "A measured gap includes the effects of vibrations and of spin–orbit coupling, which usually narrow it, and an optical one is lower again by the exciton's binding. Where the gap is indirect, a value that isn't said to be direct or indirect may be the lowest direct gap.", "A real order can be non-collinear, or repeat over a longer distance than any of the few arrangements that are calculated.", "An ordered moment that is measured by neutrons includes the orbital part, and in an antiferromagnet is lowered by zero-point fluctuations of the spins, while a calculated one is the spin within a sphere."], "notes_on_the_results": {"notes": ["Through its 8 O, Pr shares edges with 6 Pr and 6 Ru. Through its 6 O, Ru shares edges with 6 Pr, and corners with 6 Ru (Ru–O–Ru 132°).", "The relaxed crystal is itself among the listed phases, one from the Materials Project, and the Materials Project or the COD lists a sample in its space group.", "The magnetic order is undecided, since the states that were compared may fill their orbitals differently.", "In its magnetic order, a distortion shifts atoms by up to 0.02 Å, which is averaged out in the structure that is given.", "Without a U, the gap in r²SCAN of a compound with moments on an open d shell can be several times too narrow."]}, "run_times": {"relaxation_and_ground_state": ["The learned potential PET-OMat, first guess at the structure, which DFT may not use (22 atoms): 10 s on 4 vCPUs (Intel Xeon).", "Our DFT code, r²SCAN single point, 4 runs (22 atoms): from 11 s (5×5×5 k-mesh, light settings) to 20 s (128 k-points, spin-polarised, light settings) on 4 vCPUs (AMD EPYC), summing to 62 s.", "Our DFT code, r²SCAN single point, 7 runs (spin-polarised): from 9 s (22 atoms, 5×5×5 k-mesh, light settings) to 48 s (44 atoms, 64 k-points) on 16 vCPUs (AMD EPYC), summing to 3.0 min.", "Our DFT code, r²SCAN relaxation, 2 runs (spin-polarised, 5 steps): 14 s (22 atoms, 5×5×5 k-mesh) and 57 s (44 atoms, 36 k-points) on 16 vCPUs (AMD EPYC).", "Our DFT code, r²SCAN single point with band energies, 2 runs (44 atoms, 64 k-points, spin-polarised): 43 s (bands at 6 k-points) and 87 s (bands at 43 k-points) on 16 vCPUs (AMD EPYC).", "Together these used 1.8 vCPU-hours."]}}